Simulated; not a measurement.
{"material": "amorphous Y₀.₈Al₀.₂O₁.₅ on Si₃Ge", "family": "amorphous insulators on silicon, germanium and other cubic channels", "design": {"channel": "Si3Ge", "host": "Y", "guest": "Al", "share": 0.2, "nitrogen": 0}, "what": "one cell of amorphous Y₀.₈Al₀.₂O₁.₅", "formula": "Al8Y32O60", "method": "Quenched from the melt with the learned potential PET-MAD, which also gave the vibrations, and relaxed with its cell in r²SCAN (our DFT code). The gap with vibrations is from one snapshot, so its difference from the gap at rest is noisy. A gap is at Γ. It passes over one filled level for every 20 anions, and up to as many empty ones that are spread over fewer than ten atoms. The optical permittivity is from r²SCAN in VASP.", "check_against_measurements": {"summary": "This method failed its check, against internal photoemission from one group on 12 channels and photoemission from seven groups on silicon. Between channels, a change in the insulator's conduction edge over the channel's valence edge was 0.68 eV off (root mean square), where 0.5 was allowed and predicting no change gives 0.70. A change of insulator was 0.69 eV off for electrons, against 0.64, and 0.87 for holes, against 0.92. Without silica, both were about twice as far off as predicting no change. Against internal photoemission, the conduction edges of insulators other than silica lay 0.5 eV too low on silicon, on average, and 0.5 eV too high on germanium. Barriers for holes were 0.7 eV too high on average, and Al₂O₃'s and HfO₂'s on silicon 0.9 to 2.3 eV too high. Nine of the alloy channels weren't compared, SiGe among them. The channel's gap, which the barrier for electrons subtracts, is unchecked, as are the density, the permittivity and the bonds.", "properties": {}}, "caveats": ["By our own rule, a cell is partly crystallised if its cations' strongest Bragg peak is over half a perfect crystal's. Glassy ones have 0.15 to 0.4 of it, and some lie between.", "The hybrid's gaps of these glasses can miss those of real films by about 2 eV either way. Silica's is 9.9 eV against a measured 8.9 (Afanas'ev and Stesmans, 2000)."], "quench_ps": 13.8, "partly_crystallised": false, "density_g_cm3": 4.573, "optical_permittivity_zz": 3.563, "gap_ev": {"r2scan": 4.048, "hse06": 5.049, "dielectric_dependent_pbe0": 6.063, "dielectric_dependent_pbe0_with_vibrations": 5.699}, "cations": {"Al": {"anions_around": 4.25, "median_bond_angstrom": 1.783}, "Y": {"anions_around": 6.062, "median_bond_angstrom": 2.286}}, "largest_force_left_ev_angstrom": 0.023, "structure_from_learned_potential": {"lattice_angstrom": [[11.393, 0.0, 0.0], [0.0, 11.393, 0.0], [0.0, 0.0, 11.393]], "sites_fractional": [["O", 0.9668, 0.8597, 0.4883], ["Y", 0.7212, 0.5882, 0.2898], ["Y", 0.233, 0.9702, 0.6943], ["Y", 0.8875, 0.0249, 0.4114], ["O", 0.3274, 0.0919, 0.8276], ["O", 0.3003, 0.0291, 0.532], ["O", 0.1583, 0.6038, 0.8034], ["Y", 0.0093, 0.9723, 0.8936], ["Al", 0.3099, 0.1578, 0.1917], ["Y", 0.6552, 0.5098, 0.8981], ["O", 0.1696, 0.6058, 0.159], ["O", 0.5477, 0.9834, 0.6171], ["Y", 0.7604, 0.1708, 0.95], ["Y", 0.5252, 0.325, 0.0926], ["O", 0.933, 0.1061, 0.009], ["O", 0.3906, 0.2855, 0.226], ["O", 0.5204, 0.2571, 0.6523], ["O", 0.6843, 0.1999, 0.14], ["Y", 0.2759, 0.3838, 0.6315], ["O", 0.4228, 0.8058, 0.0445], ["Y", 0.3263, 0.9251, 0.3673], ["Al", 0.9092, 0.8588, 0.6414], ["O", 0.0965, 0.1017, 0.7767], ["O", 0.6184, 0.4234, 0.2316], ["O", 0.1735, 0.5098, 0.5341], ["Y", 0.3519, 0.5474, 0.8621], ["O", 0.8971, 0.7172, 0.2505], ["Y", 0.4894, 0.1999, 0.8277], ["O", 0.1626, 0.9404, 0.0147], ["Y", 0.1147, 0.6776, 0.6208], ["O", 0.1109, 0.2655, 0.5153], ["O", 0.7211, 0.4753, 0.7241], ["Y", 0.0033, 0.4287, 0.4445], ["O", 0.4696, 0.7856, 0.3692], ["O", 0.6225, 0.7005, 0.1654], ["O", 0.1118, 0.3551, 0.7524], ["O", 0.4796, 0.1363, 0.0212], ["Y", 0.348, 0.9709, 0.9886], ["O", 0.9379, 0.5102, 0.8498], ["O", 0.753, 0.6618, 0.9475], ["O", 0.8522, 0.1512, 0.5535], ["Y", 0.2015, 0.2358, 0.8885], ["Y", 0.4295, 0.6898, 0.1984], ["O", 0.6807, 0.1143, 0.7804], ["Y", 0.0439, 0.1151, 0.1701], ["O", 0.3791, 0.5371, 0.6685], ["Al", 0.0884, 0.4753, 0.8495], ["O", 0.5216, 0.6269, 0.8699], ["O", 0.5574, 0.749, 0.6067], ["Al", 0.71, 0.9707, 0.7248], ["O", 0.5083, 0.0228, 0.3702], ["O", 0.6283, 0.258, 0.4383], ["Y", 0.8252, 0.8661, 0.1543], ["O", 0.3509, 0.3454, 0.8281], ["O", 0.2059, 0.1378, 0.3074], ["O", 0.3684, 0.0159, 0.1834], ["O", 0.8537, 0.2769, 0.799], ["O", 0.6811, 0.9467, 0.053], ["O", 0.3724, 0.5528, 0.3399], ["Y", 0.4196, 0.6491, 0.516], ["O", 0.0124, 0.6288, 0.446], ["O", 0.2445, 0.7904, 0.2643], ["O", 0.882, 0.7029, 0.6669], ["O", 0.3643, 0.8544, 0.7652], ["O", 0.923, 0.1809, 0.2984], ["Y", 0.6221, 0.8823, 0.451], ["Y", 0.5767, 0.0419, 0.1823], ["Y", 0.5998, 0.7819, 0.9744], ["Y", 0.9063, 0.7052, 0.8605], ["O", 0.062, 0.8559, 0.7135], ["Al", 0.9139, 0.7379, 0.4038], ["Y", 0.7596, 0.2848, 0.2973], ["O", 0.6249, 0.3219, 0.9263], ["Al", 0.2078, 0.2659, 0.3955], ["O", 0.2108, 0.2006, 0.0798], ["Y", 0.7057, 0.6271, 0.5973], ["O", 0.1536, 0.3896, 0.313], ["O", 0.6172, 0.874, 0.8062], ["Al", 0.5032, 0.8596, 0.7047], ["Y", 0.4636, 0.1336, 0.5177], ["O", 0.7618, 0.7166, 0.437], ["Y", 0.1035, 0.7946, 0.1352], ["O", 0.9004, 0.3938, 0.6032], ["O", 0.9926, 0.9436, 0.2306], ["O", 0.2511, 0.749, 0.5094], ["O", 0.5951, 0.5411, 0.4617], ["O", 0.7387, 0.9614, 0.3078], ["O", 0.8534, 0.9196, 0.7857], ["Y", 0.1901, 0.6184, 0.3539], ["O", 0.4085, 0.4882, 0.0562], ["O", 0.9552, 0.8154, 0.0059], ["O", 0.3453, 0.2932, 0.4683], ["Y", 0.9972, 0.2181, 0.6601], ["Y", 0.4925, 0.3974, 0.3782], ["Al", 0.8651, 0.4219, 0.7489], ["O", 0.1543, 0.4162, 0.9716], ["Y", 0.7098, 0.2613, 0.6256], ["O", 0.7713, 0.9246, 0.5843], ["O", 0.8474, 0.4476, 0.3332], ["Y", 0.2388, 0.4297, 0.1384]]}, "structure_after_r2scan": {"lattice_angstrom": [[11.375, 0.378, 0.144], [0.378, 11.385, -0.164], [0.144, -0.164, 11.291]], "sites_fractional": [["O", 0.9375, 0.8562, 0.4919], ["Y", 0.703, 0.5932, 0.2989], ["Y", 0.2145, 0.9274, 0.65], ["Y", 0.91, 0.0241, 0.3899], ["O", 0.3491, 0.1077, 0.8297], ["O", 0.2852, 0.0258, 0.5137], ["O", 0.1125, 0.6044, 0.8146], ["Y", 0.0203, 0.9723, 0.8835], ["Al", 0.3478, 0.1611, 0.1574], ["Y", 0.7001, 0.5125, 0.9071], ["O", 0.1894, 0.6096, 0.1567], ["O", 0.518, 0.9828, 0.6205], ["Y", 0.7787, 0.1895, 0.9457], ["Y", 0.5325, 0.3437, 0.1032], ["O", 0.9525, 0.117, 0.0], ["O", 0.3942, 0.2944, 0.2327], ["O", 0.5181, 0.2593, 0.6552], ["O", 0.6981, 0.2031, 0.1357], ["Y", 0.2788, 0.4005, 0.6432], ["O", 0.3705, 0.7633, 0.0172], ["Y", 0.3414, 0.9434, 0.3397], ["Al", 0.8876, 0.8549, 0.6495], ["O", 0.1103, 0.0851, 0.755], ["O", 0.6176, 0.4248, 0.2483], ["O", 0.1638, 0.5053, 0.5325], ["Y", 0.3725, 0.5803, 0.8725], ["O", 0.8617, 0.717, 0.2552], ["Y", 0.4889, 0.2253, 0.8402], ["O", 0.1766, 0.9675, 0.0034], ["Y", 0.088, 0.6627, 0.6216], ["O", 0.1109, 0.256, 0.4826], ["O", 0.7187, 0.4597, 0.7191], ["Y", 0.0056, 0.4244, 0.427], ["O", 0.476, 0.7957, 0.3844], ["O", 0.5921, 0.6658, 0.1547], ["O", 0.1061, 0.3527, 0.7441], ["O", 0.4715, 0.1703, 0.0405], ["Y", 0.3614, 0.9626, 0.9547], ["O", 0.9113, 0.4981, 0.8482], ["O", 0.7698, 0.6808, 0.9682], ["O", 0.866, 0.1273, 0.5527], ["Y", 0.1959, 0.2281, 0.8789], ["Y", 0.4056, 0.6588, 0.1862], ["O", 0.6753, 0.1172, 0.8019], ["Y", 0.0715, 0.1132, 0.1565], ["O", 0.3646, 0.5589, 0.6783], ["Al", 0.0683, 0.4658, 0.854], ["O", 0.5525, 0.6209, 0.8678], ["O", 0.5485, 0.7508, 0.6263], ["Al", 0.7003, 0.965, 0.7725], ["O", 0.5119, 0.037, 0.3741], ["O", 0.6463, 0.261, 0.4407], ["Y", 0.8507, 0.861, 0.1446], ["O", 0.3359, 0.3643, 0.8381], ["O", 0.241, 0.1345, 0.2845], ["O", 0.4008, 0.0025, 0.1553], ["O", 0.8613, 0.2649, 0.7818], ["O", 0.6808, 0.9232, 0.0734], ["O", 0.371, 0.5588, 0.3553], ["Y", 0.4151, 0.6673, 0.5192], ["O", 0.0038, 0.6277, 0.4363], ["O", 0.2538, 0.7915, 0.271], ["O", 0.8763, 0.6967, 0.6735], ["O", 0.3471, 0.8584, 0.7692], ["O", 0.9398, 0.1841, 0.2867], ["Y", 0.6225, 0.8888, 0.4647], ["Y", 0.5978, 0.0509, 0.1932], ["Y", 0.5978, 0.7711, 0.9953], ["Y", 0.9238, 0.7052, 0.865], ["O", 0.0409, 0.8499, 0.711], ["Al", 0.8924, 0.7339, 0.4063], ["Y", 0.7702, 0.2898, 0.2948], ["O", 0.638, 0.3398, 0.9369], ["Al", 0.2263, 0.2671, 0.3762], ["O", 0.2259, 0.2094, 0.0696], ["Y", 0.6938, 0.6215, 0.6119], ["O", 0.1617, 0.394, 0.3006], ["O", 0.5763, 0.898, 0.84], ["Al", 0.4908, 0.8697, 0.7153], ["Y", 0.4418, 0.1311, 0.5327], ["O", 0.746, 0.7143, 0.4537], ["Y", 0.1568, 0.8022, 0.1077], ["O", 0.9041, 0.3808, 0.5846], ["O", 0.0167, 0.9405, 0.221], ["O", 0.2274, 0.7546, 0.5322], ["O", 0.5862, 0.5443, 0.4757], ["O", 0.7523, 0.9671, 0.3109], ["O", 0.8429, 0.9106, 0.8203], ["Y", 0.1855, 0.6247, 0.3547], ["O", 0.4019, 0.4948, 0.0579], ["O", 0.9932, 0.8137, 0.0027], ["O", 0.3434, 0.299, 0.475], ["Y", 0.0136, 0.2076, 0.6347], ["Y", 0.4959, 0.3952, 0.3964], ["Al", 0.8669, 0.4083, 0.7313], ["O", 0.1099, 0.3988, 0.9807], ["Y", 0.7126, 0.2444, 0.6238], ["O", 0.7414, 0.9147, 0.6266], ["O", 0.8451, 0.4552, 0.324], ["Y", 0.2306, 0.4196, 0.1213]]}, "run_times": ["r²SCAN and HSE06 on the channel's crystal in our DFT code (8 atoms): 120 s on 16 vCPUs (Intel Xeon).", "melt, quench and vibrations of the glass with PET-MAD, 6 runs (100 atoms): 1,628 to 1,835 s each on 4 vCPUs (AMD EPYC, Intel Xeon).", "r²SCAN relaxation of the glass in our DFT code, 6 runs (100 atoms): 88 to 340 s each on 16 vCPUs (AMD EPYC, Intel Xeon).", "levels of the glass in our DFT code, once with HSE06 and twice with dielectric-dependent PBE0, 6 runs (100 atoms): 212 to 380 s each on 16 vCPUs (AMD EPYC, Intel Xeon).", "melt and quench of the insulator on the channel with PET-MAD, 10 runs (219 atoms): 680 to 1,261 s each on 16 vCPUs (AMD EPYC, Intel Xeon).", "r²SCAN relaxation of the stack in our DFT code, 10 runs (219 atoms): 130 to 404 s each on 16 vCPUs (AMD EPYC, Intel Xeon)."]}